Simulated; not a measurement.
{"formula": "Ca3Cu8Ga3", "space_group": "C2/m", "property": "orbital make-up of the electronic states", "method": {"name": "r²SCAN, with Löwdin's projections of the states", "program": "our DFT code", "known_error": "In our tests on 61 crystals, our DFT code and VASP agreed within 0.05 eV on a centre and 1 point on a share nine times in ten, but another choice of orbitals often changes a share by 10 to 60% of itself, and typically moves a centre by 0.1 eV, or by 0.3 for an early metal's d and 0.7 for a metal's p."}, "notes": ["Our DFT code projects the states on free atoms' orbitals, made orthogonal by Löwdin's method, and our own script averages over energy, so counts and shares are approximate.", "A shell's centre is the mean energy of the middle 80% of its filled states, over all its element's atoms, and its marks are the means around their 10% and 90% points. Its count includes its share of the bonds, so a formally empty shell has one too.", "Energies are from the Fermi level, and states are counted down to −12 eV, or −17 for Ga 4s and Ga 4p. A shell may have gaps between its marks, so its centre is a mean and needn't be a level. Weight in a distant band can pull a mark far out, and the centre too.", "Densities of states are of both spins, and are converged to about 5%, except beside narrow peaks and in dips. Those at the Fermi level are averaged over about 0.1 eV, so beside a steep edge they take in its tail.", "The rest of the states lies in shells that aren't named, such as most elements' outer s, or in no orbital, as between the atoms. Most metals' empty p shells aren't projected on, so their neighbours' counts and shares take in part of that weight.", "The empty d shell of Ca is projected on for the shares, and not for the counts.", "The d shell of Ca is wide enough to take in part of the neighbours' states, so its weight at the Fermi level can be too high."], "values": {"filled_shells": {"Cu 3d": {"electrons_per_atom": 9.8, "centre_eV": -3.12, "lower_mark_eV": -4.0, "upper_mark_eV": -2.2}, "Ga 4s": {"electrons_per_atom": 1.5, "centre_eV": -6.41, "lower_mark_eV": -8.7, "upper_mark_eV": -1.6}, "Ga 4p": {"electrons_per_atom": 2.9, "centre_eV": -2.68, "lower_mark_eV": -5.7, "upper_mark_eV": -0.4}}, "states_at_the_fermi_level_per_eV_per_atom": 0.41, "mean_states_per_eV_per_atom_in_ranges_from_the_fermi_level": {"−1.5 to 0 eV": 0.39, "−0.3 to 0 eV": 0.39, "0 to 0.3 eV": 0.42, "0 to 1.5 eV": 0.37}, "shares_at_the_fermi_level_percent": {"Ga 4p": 34, "Ca 3d": 22, "Cu 3d": 14, "Ga 4s": 3, "the rest": 27}, "states_at_the_fermi_level_per_eV_per_atom_of_its_element": {"Ca 3d": 0.42, "Cu 3d": 0.1, "Ga 4s": 0.055, "Ga 4p": 0.66}}, "structure": {"cell": {"a": 15.044, "b": 4.197, "c": 8.81, "beta": 124.23}, "sites": [["Ca", "2a", 0, 0, 0], ["Ca", "4i", 0.304, 0, 0.3202], ["Cu", "4i", 0.1185, 0, 0.3928], ["Cu", "4i", 0.1221, 0, 0.8352], ["Cu", "4i", 0.3338, 0, 0.694], ["Cu", "4i", 0.4977, 0, 0.2948], ["Ga", "2c", 0, 0, 0.5], ["Ga", "4i", 0.3249, 0, 0.9802]], "relaxed_in": "r²SCAN", "starting_structure": "a calculated one from the Alexandria database"}, "ground_state": {"method": "r²SCAN", "program": "our DFT code", "energy_above_hull_meV_per_atom": 53, "magnetic_order": "none"}, "notes_on_the_results": {"notes": ["Within 1.5 eV of the Fermi level the density of states, per eV and atom and averaged over about 0.1 eV, is highest (0.45) at the lower end of that range. Within 1.5 eV of the Fermi level it is lowest (0.30) at +1.00 eV."]}, "run_times": {"this_property": ["Our DFT code, r²SCAN single point with density of states, 2 runs (14 atoms, 9×9×9 k-mesh, 17×17×17 k-mesh for the density of states): 9.1 to 9.2 min each on 16 vCPUs (Intel Xeon).", "Of these, the runs added for the analysis of the shells (methods run: r²SCAN) used 2.4 vCPU-hours.", "Of these, the runs added for the analysis of the Fermi level (methods run: r²SCAN) used 2.5 vCPU-hours.", "A calculation may also rest on runs that weren't added for it."]}}